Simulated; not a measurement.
{"formula": "BaMg2Sn2", "space_group": "P4/nmm", "property": "Mössbauer parameters", "of": {"nucleus": "119Sn"}, "method": {"name": "r²SCAN", "program": "dft", "known_error": "In our tests its isomer shifts missed 27 measured ones by 0.12 mm/s on average, and its splittings were typically a quarter off, and too large for tin(II)."}, "notes": ["The parameters are for atoms at rest. Velocities are for the γ ray of 23.87 keV. The splitting has the sign of eQVzz, for the excited level's tabulated quadrupole moment Q of −132 mb (Stone, IAEA, INDC(NDS)-0833, 2021). A site's number counts its element's sites in the structure's order.", "The isomer shift is against CaSnO₃ or SnO₂, from the density at the nucleus by a straight line that is fitted to the measured shifts of 27 sites. How well it ranks similar crystals hasn't been tested.", "Spin–orbit coupling is left out, which can move the gradients at and beside Sn. In our tests it moved some heavy elements' by next to nothing, and Bi's in Bi₂Se₃ by over half.", "The remaining notes are on the crystal's structure and ground state.", "A crystal with this formula and space group has been made, but this one began from another, predicted structure, and needn't have the same arrangement of atoms."], "values": {"sites": {"Sn1": {"isomer_shift_mm_per_s": 2.24, "quadrupole_splitting_mm_per_s": 2.07, "Vzz_1e21_V_per_m2": -25.0, "asymmetry": 0, "Vzz_axis": "along c"}, "Sn2": {"isomer_shift_mm_per_s": 1.8, "quadrupole_splitting_mm_per_s": -0.02, "Vzz_1e21_V_per_m2": 0.193, "asymmetry": 0, "Vzz_axis": "along c (towards a neighbouring Mg)"}}, "mean_isomer_shift_mm_per_s": 2.02}, "structure": {"origin_choice": 2, "cell": {"a": 4.902, "c": 12.172}, "sites": [["Ba", "2c", 0.25, 0.25, 0.252], ["Mg", "2a", 0.75, 0.25, 0], ["Mg", "2c", 0.25, 0.25, 0.6344], ["Sn", "2b", 0.75, 0.25, 0.5], ["Sn", "2c", 0.25, 0.25, 0.8652]], "relaxed_in": "r²SCAN", "starting_structure": "a calculated one from the Alexandria database"}, "ground_state": {"method": "r²SCAN", "program": "dft", "energy_above_hull_meV_per_atom": 10, "magnetic_order": "none"}, "notes_on_the_results": {"notes": ["By Löwdin's projections, Sn1's valence shell holds 1.63 s and 3.27 p electrons, of which the p orbital along the axis of Vzz holds 1.35 electrons, and the two across it 0.96 each on average; Sn2's valence shell holds 1.56 s and 4.02 p electrons, of which the p orbital along the axis of Vzz holds 1.37 electrons, and the two across it 1.32 each on average. These counts move charge from anions to cations, so they compare only between sites with like neighbours, and to about 0.03 electron. In our tests such counts followed large changes of a gradient, but not always those of about 10%. In a few test crystals an s electron was worth about +3.6 mm/s of shift, and a p electron −0.4.", "The remaining notes are on the crystal's structure and ground state.", "The crystal lies 10 meV per atom above another structure of this formula, one from the Materials Project in space group P4/nmm too but with its atoms arranged differently."]}, "run_times": {"this_property": ["r²SCAN single point with electric field gradients, 2 runs (10 atoms): 9 s (648 k-points) and 24 s (1,352 k-points) on 16 vCPUs.", "r²SCAN single point (10 atoms, 294 k-points): 38 s on 4 vCPUs (Intel Xeon).", "Together these used 11 vCPU-minutes."]}}